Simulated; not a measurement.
{"formula": "As2Te3", "space_group": "C2/m", "property": "a dopant's or impurity's charge states, levels and formation energy", "of": {"defect": "Ge on As's site", "site": ["As", "4i", 0.2951, 0, 0.8586]}, "series": ["Guests on As's site in As2Te3 (C2/m)", "Ge on As's site in different crystals"], "results": {"r²SCAN+rVV10": {"method": {"name": "r²SCAN+rVV10 supercell at one k-point, searched from several starting structures in PBEsol, corrected for its size, and set against HSE06's band edges, with the energies of the states that are stable or nearly so from a larger supercell of 100 atoms at four k-points", "program": "VASP 6.6.1 for the supercells and the alignment of the band edges, and our DFT code for the host's permittivities, gap in HSE06 and competing phases, with our own scripts for the search, the relaxations and the size correction", "known_error": "As it's run here, 23 levels of single acceptors were 0.20 eV from measured ones on average, or 48% of their mean depth, and mostly too deep. It gave no value for 1 more, which may be the harder ones. For impurities of all sorts it missed our pass mark in Ge, since it lacked over a fifth of the levels and it often mistook the change from one guest to another: 29 levels were 24% of the gap off on average, and mostly too high. The tests of the method as it's run here weren't blind: the calculation, and our rules for which values count, were refined after results on those cases had been seen, though nothing was fitted to them. With earlier builds and no larger supercell, a blind test missed our pass mark on 15 acceptors, whose depths were 0.20 eV from measured ones on average (75% of the mean depth), and mostly too large. Formation energies were checked only for 8 interstitial 3d metals in Si, and were 0.43 eV (16%) from measured ones on average, and mostly too low.", "formation_energies": "They are VASP's, all shifted by under 0.01 eV, which is our DFT code's difference from it on single points at a charge of −1, each with its own elements. That is because VASP's PAW files here are lighter."}, "values": {"host_band_gap_in_HSE06_eV": 0.76, "stable_charges": [1, -1], "further_charges_may_be_stable": true, "transition_levels": [{"charges": "+1/-1", "above_valence_band_eV": 0.12, "below_conduction_band_eV": 0.64}], "formation_energy_with_fermi_level_at_valence_band_top_eV": {"+1": 0.33, "0": 0.48, "-1": 0.57}, "formation_energy_with_fermi_level_in_mid_gap_eV": 0.19, "growth_for_these_energies": {"favours_the_defect": "most", "chemical_potentials_from_elements_at_0_K_eV": {"Ge": -0.14, "As": -0.02}, "in_equilibrium_with": ["elemental Te", "solid GeAs₂ from the Materials Project"]}}, "bader_charges": {"method": "Bader's partition of r²SCAN+rVV10's density in our DFT code, on VASP's structures and spins, in units of e. They are usually much smaller than formal charges.", "by_the_cell's_charge": {"+1": {"guest": 0.41, "atom_that_it_replaces": 0.23, "nearest_neighbours": [{"element": "Te", "count": 4, "mean_charge": -0.15, "in_the_perfect_crystal": -0.12}]}, "−1": {"guest": 0.44, "atom_that_it_replaces": 0.23, "nearest_neighbours": [{"element": "Te", "count": 6, "mean_charge": -0.2, "in_the_perfect_crystal": -0.12}]}}}, "second_code": {"method": "Our DFT code repeated the stable states in r²SCAN+rVV10 as single points on VASP's structures and spins, with its own PAW files and its own energies of the elements. It then searched each for a lower electronic state, with the spin free and the atoms held. The structures, the band edges, any change in a larger supercell and any hydrogen-like estimate are taken from the first calculation, so those aren't checked.", "levels_above_valence_band": {"(+1/−1)": {"VASP_eV": 0.12, "dft_eV": 0.12, "difference_as_percent_of_the_gap": 0.0}}, "formation_energy_from_the_elements_in_mid_gap": {"VASP_eV": 0.06, "dft_eV": 0.07}, "search_by_charge": {"+1": "It found no state more than 0.05 eV lower.", "−1": "It found no state more than 0.05 eV lower."}}}, "HSE06": {"method": {"name": "HSE06 supercell at one k-point, with the atoms relaxed from where r²SCAN+rVV10 left them after a search in PBEsol, and corrected for its size, with r²SCAN+rVV10's changes of energy in a larger supercell of 100 atoms at four k-points", "program": "Our DFT code, after the semilocal runs in VASP 6.6.1, with our own scripts for the search, the relaxations and the size correction", "known_error": "As it's run here, 22 levels of single acceptors were 0.12 eV from measured ones on average, or 29% of their mean depth. It gave no value for 2 more, which may be the harder ones. For impurities of all sorts it missed our pass mark in Ge, since it lacked over a fifth of the levels and it often mistook the change from one guest to another: 30 levels were 24% of the gap off on average, and mostly too high. The tests of the method as it's run here weren't blind: the calculation, and our rules for which values count, were refined after results on those cases had been seen, though nothing was fitted to them."}, "values": {"host_band_gap_eV": 0.73, "stable_charges": [1, 0, -1], "transition_levels": [{"charges": "+1/0", "above_valence_band_eV": 0.17, "below_conduction_band_eV": 0.56, "doubt": "One of its states may have a widely spread carrier, so it is less sure"}, {"charges": "0/-1", "above_valence_band_eV": 0.18, "below_conduction_band_eV": 0.56, "doubt": "Its hole may be widely spread, which in so small a cell makes it too deep"}]}}, "DD-RSH-CAM": {"method": {"name": "DD-RSH-CAM supercell at one k-point, with the atoms relaxed from where r²SCAN+rVV10 left them after a search in PBEsol, and corrected for its size, with r²SCAN+rVV10's changes of energy in a larger supercell of 100 atoms at four k-points", "program": "Our DFT code, after the semilocal runs in VASP 6.6.1, with our own scripts for the search, the relaxations and the size correction", "known_error": "As it's run here, 20 levels of single acceptors were 0.53 eV from measured ones on average, or 122% of their mean depth, and mostly too deep. We count that as a miss. It gave no value for 4 more, which may be the harder ones. For impurities of all sorts it missed our pass mark in Ge, since it lacked over a fifth of the levels and it often mistook the change from one guest to another: 30 levels were 23% of the gap off on average, and mostly too high. The tests of the method as it's run here weren't blind: the calculation, and our rules for which values count, were refined after results on those cases had been seen, though nothing was fitted to them."}, "values": {"host_band_gap_eV": 0.6, "stable_charges": [1, 0, -1], "transition_levels": [{"charges": "+1/0", "above_valence_band_eV": 0.04, "below_conduction_band_eV": 0.57, "doubt": "One of its states may have a widely spread carrier, so it is less sure"}, {"charges": "0/-1", "above_valence_band_eV": 0.14, "below_conduction_band_eV": 0.47, "doubt": "Its hole may be widely spread, which in so small a cell makes it too deep"}]}}}, "formation_energy_from_the_elements_in_mid_gap": {"about": "The guest comes from its element at 0 K, and any atom that it replaces returns to its own, so no compound limits their chemical potentials. The Fermi level is in the middle of HSE06's gap, and each method has its own lowest charge there. The elements have r²SCAN's structures and magnetic orders in each method, but for weak moments and moves worth under 0.05 eV, and any change that r²SCAN found in a larger supercell is added in each. Unless it's noted otherwise, the r²SCAN and rev-vdW-DF2 values are VASP's, shifted by our DFT code's difference from it on single points in r²SCAN. The HSE06 value comes from the same code and supercells as its levels, with no dispersion forces. The rev-vdW-DF2 value comes from single points in VASP on r²SCAN's structures and spins, at each charge within 0.5 eV of the lowest in r²SCAN. HSE06's and rev-vdW-DF2's formation energies haven't been checked against measurements.", "r²SCAN+rVV10": {"program": "VASP, shifted towards our DFT code", "charge": -1, "energy_eV": 0.07}, "HSE06": {"program": "our DFT code", "charge": -1, "energy_eV": 0.0, "by_charge_with_fermi_level_at_valence_band_top_eV": {"+1": 0.03, "0": 0.19, "−1": 0.37}}, "rev-vdW-DF2": {"program": "VASP, shifted towards our DFT code", "charge": -1, "energy_eV": 0.02}, "agreement": {"on_the_sign": "too near zero to tell", "spread_eV": 0.07}}, "explaining_quantities": {"about": "These are for the first supercell, and the charges that came out stable, except those whose energy is only an estimate. Each functional relaxes from the last one's structure, and stops once it's predicted to gain under 8 meV more (16 in r²SCAN, after its first step), so distances may be a few hundredths of an Å off its own minimum, or still the last one's. One k-point can split bonds that should be equal, by as much as 6% for a soft centre in a narrow gap, and so a splitting of that size doesn't show a real distortion. A guest's move off its site may be false too. Orbitals are Kohn–Sham ones at the supercell's one k-point, which misses the band edges, and count from that functional's own valence-band top with no correction for the cell's charge, so they aren't transition levels. The nearest atoms needn't all be bonded.", "host_band_edges_on_r²SCAN+rVV10's_structure_with_the_mean_potentials_aligned": {"r²SCAN+rVV10": {"valence_band_top_eV": 0.0, "conduction_band_bottom_eV": 0.52}, "HSE06": {"valence_band_top_eV": -0.15, "conduction_band_bottom_eV": 0.61}}, "host_static_permittivity_in_r²SCAN_principal_values": [21.2, 119.8, 139.8], "r²SCAN+rVV10": {"moments_and_shares": "within VASP's atomic spheres", "nearest_atoms_of_the_replaced_atom_Å": {"Te": [2.73, 2.83, 2.83, 2.92, 2.92, 3.0]}, "by_charge": {"+1": {"nearest_atoms_Å": {"Te": [2.6, 2.61, 2.61], "As": [3.61, 3.61]}, "guest_off_its_site_Å": 0.91, "largest_move_of_a_host_atom_Å": 0.67, "the_cell's_moment_μB": 0, "highest_filled_orbital": {"eV": -0.2, "percent_on_the_guest": 1}, "lowest_empty_orbital": {"eV": 0.8, "percent_on_the_guest": 11}}, "-1": {"nearest_atoms_Å": {"Te": [2.87, 2.87, 2.92, 2.93, 2.98]}, "guest_off_its_site_Å": 0.07, "largest_move_of_a_host_atom_Å": 0.06, "the_cell's_moment_μB": 0, "highest_filled_orbital": {"eV": 0.04, "percent_on_the_guest": 12}, "lowest_empty_orbital": {"eV": 0.63, "percent_on_the_guest": 2}}}}, "HSE06": {"moments_and_shares": "Hirshfeld's and Voronoi's, in our DFT code", "nearest_atoms_of_the_replaced_atom_Å": {"Te": [2.7, 2.91, 2.92, 2.99]}, "by_charge": {"+1": {"nearest_atoms_Å": {"Te": [2.6, 2.6], "As": [3.58, 3.58]}, "guest_off_its_site_Å": 0.93, "largest_move_of_a_host_atom_Å": 0.71, "the_cell's_moment_μB": 0, "highest_filled_orbital": {"eV": -0.22, "percent_on_the_guest": 2}, "lowest_empty_orbital": {"eV": 1.16, "percent_on_the_guest": 2}}, "0": {"nearest_atoms_Å": {"Te": [2.85, 2.85, 2.9, 2.9, 2.99]}, "guest_off_its_site_Å": 0.02, "largest_move_of_a_host_atom_Å": 0.06, "the_cell's_moment_μB": 1, "moment_on_the_guest_μB": 0.1, "highest_filled_orbital": {"eV": 0.0, "percent_on_the_guest": 8}, "lowest_empty_orbital": {"eV": 0.34, "percent_on_the_guest": 10}}, "-1": {"nearest_atoms_Å": {"Te": [2.88, 2.88, 2.93, 2.93, 2.96]}, "guest_off_its_site_Å": 0.08, "largest_move_of_a_host_atom_Å": 0.06, "the_cell's_moment_μB": 0, "highest_filled_orbital": {"eV": 0.01, "percent_on_the_guest": 8}, "lowest_empty_orbital": {"eV": 0.9, "percent_on_the_guest": 1}}}}, "DD-RSH-CAM": {"moments_and_shares": "Hirshfeld's and Voronoi's, in our DFT code", "nearest_atoms_of_the_replaced_atom_Å": {"Te": [2.72, 2.93, 2.93, 2.99]}, "by_charge": {"+1": {"nearest_atoms_Å": {"Te": [2.6, 2.62, 2.62], "As": [3.59, 3.6]}, "guest_off_its_site_Å": 0.93, "largest_move_of_a_host_atom_Å": 0.68, "the_cell's_moment_μB": 0, "highest_filled_orbital": {"eV": -0.22, "percent_on_the_guest": 2}, "lowest_empty_orbital": {"eV": 0.97, "percent_on_the_guest": 5}}, "0": {"nearest_atoms_Å": {"Te": [2.85, 2.85, 2.91, 2.91, 2.98]}, "guest_off_its_site_Å": 0.02, "largest_move_of_a_host_atom_Å": 0.05, "the_cell's_moment_μB": 1, "moment_on_the_guest_μB": 0.1, "highest_filled_orbital": {"eV": 0.01, "percent_on_the_guest": 8}, "lowest_empty_orbital": {"eV": 0.25, "percent_on_the_guest": 9}}, "-1": {"nearest_atoms_Å": {"Te": [2.88, 2.88, 2.94, 2.94, 2.96]}, "guest_off_its_site_Å": 0.08, "largest_move_of_a_host_atom_Å": 0.08, "the_cell's_moment_μB": 0, "highest_filled_orbital": {"eV": 0.02, "percent_on_the_guest": 8}, "lowest_empty_orbital": {"eV": 0.78, "percent_on_the_guest": 1}}}}}, "structure": {"host": {"relaxed_in": "r²SCAN+rVV10", "relaxed_by": "our DFT code", "cell": {"a": 14.613, "b": 4.022, "c": 9.989, "beta": 94.73}, "sites": [["As", "4i", 0.1175, 0, 0.4386], ["As", "4i", 0.2951, 0, 0.8586], ["Te", "4i", 0.1283, 0, 0.9679], ["Te", "4i", 0.2785, 0, 0.3361], ["Te", "4i", 0.4653, 0, 0.7121]], "starting_structure": "a measured one from the Crystallography Open Database"}, "defect_in_r²SCAN+rVV10": {"supercell_vectors_Å": [[-0.856, 0.0, 9.952], [7.307, -10.054, 0.024], [7.307, 10.054, 0.024]], "the_16_nearest_atoms_from_the_guest_by_charge_Å": {"+1": [["Te", 1.44, 0.01, -2.14], ["Te", -2.59, 0.01, 0.16], ["Te", 0.59, 2.23, 1.22], ["Te", 0.59, -2.23, 1.23], ["As", -2.05, 2.08, 2.12], ["As", -2.04, -2.08, 2.13], ["Te", -1.76, -2.1, -2.78], ["Te", -1.76, 2.1, -2.78], ["Te", 2.32, 0.01, 3.29], ["Te", -1.24, 0.0, 4.05], ["As", -0.68, -4.26, -0.74], ["As", -0.68, 4.28, -0.73], ["As", 0.68, -2.19, -3.79], ["As", 0.66, 2.23, -3.84], ["Te", 4.17, -1.95, 0.32], ["Te", 4.17, 1.97, 0.32]], "-1": [["Te", -2.57, 0.0, 1.12], ["Te", 0.93, 2.01, 1.82], ["Te", 0.93, -2.01, 1.82], ["Te", -0.84, 2.03, -1.93], ["Te", -0.85, -2.03, -1.93], ["Te", 2.68, 0.0, -1.29], ["As", 1.63, -2.03, -2.73], ["As", 1.64, 2.03, -2.74], ["As", -1.6, -1.98, 2.83], ["As", -1.6, 1.98, 2.83], ["As", -0.04, 4.0, 0.08], ["As", -0.04, -4.01, 0.07], ["Te", -2.57, 4.0, 1.09], ["Te", -2.57, -4.0, 1.1], ["Te", -0.83, 0.0, 4.83], ["As", -2.45, 0.0, -4.31]]}}}, "notes": {"on all the methods": ["Charges from +1 to −1 were calculated, in a supercell of 50 atoms whose images lie 10.0 Å apart. There, at one mean-value k-point, away from Γ, VASP relaxed 56 defect structures with PBEsol, and then, with r²SCAN+rVV10, the best at each charge that the defect held. A relaxation stops, often at its first step in the second functional, once it is predicted to gain under 4 meV more in the first or 8 meV in the second (16 after its first step), and that gain is counted. One that runs out of steps may have up to 50 meV left. The size correction (after Kumagai and Oba) uses a static permittivity of 21 to 140 by axis. Of the structures in PBEsol, 20 began from random distortions on the reported site, at charges of +1, 0 and −1, and one of these came to no usable end. Where PBEsol left other forms near the best there, the lowest few were relaxed in r²SCAN+rVV10 too. Last, one in PBEsol began from the best structure of a nearby charge. That stage, with its finds carried to nearby charges, lowered the first supercell's own state by 0.47 eV at +1. Since the first supercell's size can decide between close structures, one more of them, at a charge of +1, was relaxed in r²SCAN+rVV10 in a larger one too. No clearly lower state came of that. Each of two sites of As had its own search through the charges. The numbers here are for the site As2, on which the defect costs least in r²SCAN+rVV10, to within 0.05 eV, at a charge of 0.", "The levels on the other site are only for information, and are from r²SCAN+rVV10's energies in the first supercell, counted from HSE06's valence-band top. On As1 it costs 0.06 eV less in mid-gap, and has (0/−1) shallow, under 0.01 eV from the valence-band top by a hydrogen-like model.", "Only the nearest neighbours are listed, so longer bonds may be left out.", "An element's sites are numbered in the order in which the structure lists them.", "Every value leaves out spin–orbit coupling, which in r²SCAN+rVV10 narrows the host's gap by 0.14 eV (26%).", "The host was relaxed with its symmetry kept. On a coarser k-mesh that both codes took, VASP's gap with the supercell's PAW files differs from our DFT code's in HSE06 by −0.042 eV (−5.5%), and in DD-RSH-CAM by −0.019 eV (−3.1%). The conduction-band bottom is set by our DFT code's gap, so depths below it from VASP's cells would change by as much against VASP's own.", "DD-RSH-CAM's share of exact exchange comes from the electronic permittivity in r²SCAN, and wasn't made self-consistent. Fitted to the screening in the random-phase approximation on r²SCAN's bands, its inverse range is 1.20 Å⁻¹.", "The search can still miss a lower structure. In 91 settled defects of a random sample, twelve further random starting structures at each charge that they held lowered the least energy at some Fermi level by over 0.1 eV in 11, in r²SCAN's first supercell. The median of those falls was 0.4 eV (17% of the gap), and the largest 1.9 eV. Counting unstable charges too, 27 of 424 states fell by over 0.1 eV. This record's values include no such further random structures.", "At a charge of +1, the stage with random starts replaced the search's earlier state, for a gain of under 0.5 eV. That earlier state may not have gone on to any larger supercell or hybrid, where it could be the lower. ", "To scale any error here, 0.1 eV is 13% of this crystal's gap in HSE06. The tests and other runs of ours that the methods' notes cite mostly used earlier builds of the programs."], "on r²SCAN+rVV10": ["Aligned by the mean electrostatic potential, HSE06's valence-band top lies 0.15 eV below r²SCAN+rVV10's, and its conduction-band bottom 0.09 eV above r²SCAN+rVV10's, whose gap is 0.52 eV with the supercell's settings. Unless it is said below, a deep level stays put while those edges move, so its depth changes by that edge's shift.", "With r²SCAN+rVV10, VASP also relaxed the states that are stable or nearly so in a larger supercell, of 100 atoms whose images lie 14.6 Å apart, and corrected them likewise. That changed their energies by +0.42 eV at +1, +0.06 eV at 0 and +0.05 eV at −1. In that cell they and the perfect crystal were last relaxed with four k-points in place of one, which by itself changed their energies by up to 0.01 eV, except that a state with a trapped or a widely spread carrier kept one, and takes that change from a state without it. The results include those changes, while the structures are the first cell's. Any other charge takes the change of the nearest one that was repeated. Counting from the valence-band top, the first cell alone gave (+1/−1) at 0.30 eV. A still larger cell might move (+1/−1) by up to as much again, either way.", "The level (+1/−1) takes more than one electron at once, but there the charge 0 lies 0.03 eV higher, so near that a negative U isn't shown.", "With the Fermi level less than 0.19 eV below the conduction-band bottom its energy is below zero, so it would form until it had pushed the Fermi level back.", "The chemical potentials rest on energies at 0 K in r²SCAN+rVV10, by our DFT code, of the elements, the host and any competing phases, each relaxed within its symmetry and searched for lower magnetic states in small cells. Those phases were picked from lists of known and predicted crystals by earlier calculations and learned potentials' estimates, so one may have been missed. Unmeasured cells that seem to be only the host with a little of the guest weren't counted."], "on HSE06": ["Our DFT code then relaxed the perfect cell and three of the defect's structures in HSE06, on the same lattice but without dispersion forces. The perfect cell's atoms moved by up to 0.03 Å, which gained 0.08 eV, and the defect's structures were given the same moves beforehand. The valence-band top and the gap of 0.73 eV are HSE06's by our DFT code for the crystal's own cell, whose atoms were relaxed likewise, but on a k-mesh and with its symmetry kept. That narrowed the gap by 0.03 eV.", "A carrier is widely spread in the hybrid. In so small a cell such a hole's exchange with itself and the size correction tend to make its level too deep, and it may really be shallow.", "At each structure's end our DFT code searched for a lower electronic state, with the net spin free. The atoms were held in that search, so it can miss a state that is lower only once they have moved. For the states that count it found none more than 0.03 eV lower.", "With r²SCAN+rVV10, VASP also relaxed the states that are stable or nearly so in a larger supercell, of 100 atoms whose images lie 14.6 Å apart, and corrected them likewise. That changed their energies by +0.42 eV at +1, +0.06 eV at 0 and +0.05 eV at −1. In that cell they and the perfect crystal were last relaxed with four k-points in place of one, which by itself changed their energies by up to 0.01 eV, except that a state with a trapped or a widely spread carrier kept one, and takes that change from a state without it. HSE06 wasn't run in that cell, and its energies at those charges are given the same changes. A still larger cell might move a level by up to as much again, either way. Any other charge takes the change of the nearest one that was repeated.", "As the Fermi level rises through the gap, the defect's charge goes from +1 to 0, then −1. (+1/0) lies 0.17 eV above the valence-band top and 0.56 eV below the conduction-band bottom. (0/−1) lies 0.18 eV above the valence-band top and 0.56 eV below the conduction-band bottom.", "Counting from the valence-band top, the study from r²SCAN+rVV10's energies, in HSE06's gap of 0.76 eV on r²SCAN's structure, has (+1/−1) at 0.12 eV.", "The defect's own relaxation in HSE06 gained 0.05 eV at +1, 0.01 eV at 0 and 0.02 eV at −1. At a charge of 0 a carrier has a wide orbital, which in so small a cell gains up to 0.09 eV too much by exchange with itself, so it may be bound that much less.", "The following capture's numbers are only for information, and aren't settled, since a carrier has a wide orbital, which so small a cell confines. At a charge of 0 the defect can capture an electron from the conduction-band bottom, which frees 0.56 eV. The atoms then move, by 2.0 amu^½ Å in mass-weighted distance, and give 0.11 eV to phonons, so the emission peaks at 0.44 eV. Of that relaxation, 0.04 eV is the correction for the cell's size, mostly for the ions' polarisation beyond it. The motion and its forces are only those within the cell. They relax too little within the cell for the phonons' energy to be told from noise, but by a classical estimate the band is 0.18 eV wide at half its height at 300 K. As it came, that energy is 16 meV, for a Huang–Rhys factor of 7.1, which is only for information. The two states' parabolas cross 0.45 eV up, which is the classical barrier to capture without light. Any error in HSE06's gap passes into these energies.", "The charge 0 is stable by only 0.01 eV, which is within this method's error, so it may not be stable at all."], "on DD-RSH-CAM": ["Our DFT code then relaxed the perfect cell and three of the defect's structures in DD-RSH-CAM, on the same lattice but without dispersion forces. The perfect cell's atoms moved by up to 0.02 Å, which gained 0.01 eV, and the defect's structures were given the same moves beforehand. The valence-band top and the gap of 0.60 eV are DD-RSH-CAM's by our DFT code for the crystal's own cell, whose atoms were relaxed likewise, but on a k-mesh and with its symmetry kept. That hardly changed the gap. DD-RSH-CAM's share of exact exchange falls from 100% at short range to 3% at long range, which is the inverse of the crystal's electronic permittivity, and is half way between at 0.4 Å.", "A carrier is widely spread in the hybrid. In so small a cell such a hole's exchange with itself and the size correction tend to make its level too deep, and it may really be shallow.", "At each structure's end our DFT code searched for a lower electronic state, with the net spin free. The atoms were held in that search, so it can miss a state that is lower only once they have moved. For the states that count it found none more than 0.03 eV lower.", "With r²SCAN+rVV10, VASP also relaxed the states that are stable or nearly so in a larger supercell, of 100 atoms whose images lie 14.6 Å apart, and corrected them likewise. That changed their energies by +0.42 eV at +1, +0.06 eV at 0 and +0.05 eV at −1. In that cell they and the perfect crystal were last relaxed with four k-points in place of one, which by itself changed their energies by up to 0.01 eV, except that a state with a trapped or a widely spread carrier kept one, and takes that change from a state without it. DD-RSH-CAM wasn't run in that cell, and its energies at those charges are given the same changes. A still larger cell might move a level by up to as much again, either way. Any other charge takes the change of the nearest one that was repeated.", "As the Fermi level rises through the gap, the defect's charge goes from +1 to 0, then −1. (+1/0) lies 0.04 eV above the valence-band top and 0.57 eV below the conduction-band bottom. (0/−1) lies 0.14 eV above the valence-band top and 0.47 eV below the conduction-band bottom.", "Counting from the valence-band top, the study from r²SCAN+rVV10's energies, in HSE06's gap of 0.8 eV, has (+1/−1) at 0.12 eV. That puts (+1/−1) 0.64 eV below HSE06's conduction-band bottom.", "The defect's own relaxation in DD-RSH-CAM gained 0.02 eV at +1, 0.01 eV at 0 and 0.01 eV at −1. At a charge of 0 a carrier has a wide orbital, which in so small a cell gains up to 0.06 eV too much by exchange with itself, so it may be bound that much less.", "The charge 0 is stable by only 0.05 eV, which is within this method's error, so it may not be stable at all. The level (+1/0) lies so near the valence-band top that the charge +1 may not be stable."]}, "run_times": ["HSE06 single point, with a search for lower states, in our DFT code, 2 runs (50 atoms): 113 to 183 s each on 8 vCPUs (AMD EPYC).", "HSE06 relaxation, with a search for lower states, in our DFT code, 4 runs (50 atoms): 180 to 1,214 s each on 8 vCPUs (AMD EPYC, Intel Xeon).", "HSE06 band edges of the host in our DFT code (10 atoms): 23 s on 16 vCPUs (AMD EPYC).", "HSE06 relaxation of the host's own cell in our DFT code (10 atoms): 131 s on 8 vCPUs (Intel Xeon).", "HSE06 band edges of the host in our DFT code (10 atoms): 117 s on 8 vCPUs (Intel Xeon).", "DD-RSH-CAM single point, with a search for lower states, in our DFT code (50 atoms): 211 s on 8 vCPUs (AMD EPYC).", "DD-RSH-CAM relaxation, with a search for lower states, in our DFT code, 4 runs (50 atoms): 169 to 679 s each on 8 vCPUs (AMD EPYC, Intel Xeon).", "DD-RSH-CAM band edges of the host in our DFT code (10 atoms): 25 s on 16 vCPUs (AMD EPYC).", "DD-RSH-CAM relaxation of the host's own cell in our DFT code (10 atoms): 118 s on 8 vCPUs (Intel Xeon).", "DD-RSH-CAM band edges of the host in our DFT code (10 atoms): 53 s on 8 vCPUs (AMD EPYC).", "HSE06 single point of a reference in our DFT code, 2 runs (2 atoms): 16 to 28 s each on 8 vCPUs (AMD EPYC).", "r²SCAN+rVV10 single point, with a search for lower states, in our DFT code, 3 runs (50 atoms): 39 to 63 s each on 8 vCPUs (AMD EPYC).", "r²SCAN+rVV10 single point of a reference in our DFT code, 2 runs (2 atoms): 8 s each on 8 vCPUs (Intel Xeon)."]}